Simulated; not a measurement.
{"material": "amorphous SiO₂/largely crystalline HfO₂ with an oxide layer of 75% Mo and 25% La", "family": "dipole layers between amorphous silica and largely crystalline hafnia", "design": {"dopant": "Mo", "codopant": "La", "share": 25}, "added_cations_1e14_per_cm2": {"La": 1.81, "Mo": 5.44}, "method": "Learned potentials made this structure. NEP89 quenched the two films, and PET-MAD relaxed them, and then, with every mass set to 25 u, melted the middle of the stack at 5000 K, held it at 3200 K for 4.5 ps, cooled it to 1400 K in 9 ps and then to 100 K, and relaxed it. r²SCAN at 500 eV (PAW, Γ point, dipole correction) then relaxed it for up to 12 steps, towards 0.12 eV/Å. Atoms tagged 0 stayed where the potentials put them, and those tagged 2 moved as one body. The undoped stacks' and crystalline oxides' values were calculated beforehand in the DFT code, with the same PAW files. A threshold shift is the vacuum step of a blank, which is the same stack with a layer of HfO₂, less this stack's.", "check_against_measurements": "This method missed its check: for six elements, differences between mean shifts were 0.32 V off, where 0.25 was allowed and predicting no change gives 0.44. That supports a large change's direction, and not its size. The other quantities are unchecked. No measured shift was compared for Mo.", "limits": "There is no silicon channel, gate metal or fixed charge, and the layer was put at the interface by hand. The potentials have no explicit long-range electrostatics. PET-MAD's energies favour large dipoles more than r²SCAN's do, so it probably exaggerates differences between layers. The slab's free faces can set its gap. The melt's height is fixed by an assumed volume for each oxide, which the added thickness mostly repeats.", "note": "This is one small glass. Its step scatters from glass to glass by 0.6 to 1.2 V, depending on the layer, so only the mean of many is a prediction. A state's shares are as the DFT code divides it among the atoms, and another division would give other shares.", "zero_of_the_shifts": "The blank only adds HfO₂ to HfO₂, which should shift nothing, yet its vacuum step lies 0.26 ± 0.05 V from that of the stack with no layer, for an unknown cause. So the zero of these shifts is unsure by about that much, and those from the blank were mostly more negative than the measured ones.", "threshold_shift_of_all_cells_V": {"mean": -0.326, "standard_error": 0.084, "cells": 125, "mean_from_the_stack_with_no_layer": -0.053}, "r2SCAN": {"vacuum_step_hafnia_less_silica_eV": -1.515, "slab_gap_eV": 2.88, "highest_filled_state_shares": {"O": 0.95, "Si": 0.0, "Hf": 0.05, "Mo": 0.0, "La": 0.0}, "lowest_empty_state_shares": {"O": 0.41, "Si": 0.0, "Hf": 0.01, "Mo": 0.56, "La": 0.01}, "threshold_shift_V": -0.343, "largest_force_left_eV_per_angstrom": 0.308, "dopants": {"La": {"effective_coordination_number": 6.71, "oxygen_bond_angstrom": 2.476, "share_of_its_oxygens_on_Si": 0.0, "share_of_its_oxygens_on_Hf": 0.64}, "Mo": {"effective_coordination_number": 3.9, "oxygen_bond_angstrom": 1.781, "share_of_its_oxygens_on_Si": 0.09, "share_of_its_oxygens_on_Hf": 0.32}}, "Si_O_Si_bridges": 47, "oxygens_on_one_Si": 2, "O_O_bonds": 0}, "structure_from_the_learned_potentials": {"cell_angstrom": [10.5, 10.5, 31.0], "elements": "O O Si O Si O O O O O Si Si O O O O O O O Si O O Si O O O O O Si O O O O Si O Si O Si O O Si O O O Si O O O Si O Si Si Si Si Si O O O O O O O O O Si Si Si Si O Si O Si Hf O O O Hf Hf O O O O O O Hf Hf O O O O O O O O O O O O O O O Hf Hf O O Hf Hf O O Hf Hf O O O Hf O O Hf Hf Hf O Hf O O O O O Hf O O Hf Hf O Hf O O O O Hf Hf O O Hf Hf O Mo Mo Mo O O O O O O O O O Mo O O O O O Mo O O O La O Mo O La O", "tags": "00010011011110000011101100110101000001010110010010111111110011111000000011221221212122212111122122222211211112222122112211212112221121111212111211111111111111111111111111111", "positions_angstrom": [[3.497, 2.172, 6.487], [4.709, 10.22, 8.814], [0.591, 2.062, 8.849], [7.485, 2.585, 9.517], [2.102, 1.363, 6.497], [1.678, 7.81, 5.389], [0.61, 2.115, 10.459], [3.205, 3.514, 11.386], [9.574, 1.588, 8.505], [8.584, 0.426, 10.683], [7.003, 4.042, 9.944], [9.526, 5.197, 11.565], [5.748, 3.924, 10.936], [1.025, 2.388, 5.832], [9.637, 4.157, 6.58], [4.038, 8.484, 6.041], [7.383, 0.137, 8.456], [5.687, 0.768, 6.647], [4.809, 8.2, 10.956], [4.398, 4.565, 11.497], [10.351, 5.947, 10.375], [10.448, 8.305, 9.122], [4.596, 1.0, 9.78], [8.161, 4.703, 10.843], [1.365, 6.654, 7.77], [8.922, 6.267, 8.201], [8.337, 7.67, 10.456], [2.343, 7.83, 10.039], [2.509, 8.99, 6.147], [8.827, 9.216, 12.615], [2.26, 10.498, 5.622], [3.232, 1.065, 10.65], [4.19, 7.248, 8.418], [8.236, 1.189, 9.324], [9.948, 6.637, 5.854], [6.011, 10.142, 7.788], [7.526, 5.428, 6.16], [3.872, 7.299, 10.006], [5.747, 3.474, 6.562], [5.224, 9.71, 13.004], [4.978, 2.168, 7.102], [9.138, 6.421, 12.606], [10.302, 3.918, 12.21], [4.911, 2.234, 8.745], [9.001, 5.64, 6.709], [6.78, 7.575, 12.597], [5.216, 6.1, 6.522], [1.629, 1.094, 8.046], [0.313, 2.365, 12.038], [0.963, 3.523, 8.209], [5.277, 8.177, 12.522], [9.493, 7.043, 9.498], [5.67, 0.676, 12.502], [3.144, 2.019, 11.99], [8.304, 7.748, 12.092], [3.956, 5.824, 10.631], [4.622, 4.766, 13.098], [1.727, 1.982, 12.752], [6.573, 4.87, 8.615], [2.074, 9.091, 7.7], [7.216, 0.874, 12.956], [5.769, 0.836, 10.883], [9.774, 1.332, 12.733], [4.442, 1.678, 12.929], [8.598, 0.311, 12.286], [6.244, 4.941, 7.008], [4.938, 7.596, 7.05], [1.471, 7.997, 8.695], [6.199, 8.6, 7.322], [1.042, 6.544, 6.171], [1.518, 5.007, 5.887], [0.704, 3.779, 6.607], [9.806, 9.17, 21.434], [9.162, 8.502, 17.188], [6.306, 6.56, 23.796], [9.806, 4.037, 23.606], [6.287, 3.82, 21.522], [8.056, 5.444, 24.088], [8.052, 9.324, 25.542], [7.989, 10.464, 21.879], [6.306, 4.035, 23.604], [4.638, 7.898, 21.68], [2.806, 6.559, 23.797], [8.311, 3.51, 16.385], [4.555, 5.445, 24.088], [1.054, 0.197, 24.074], [8.059, 6.885, 25.608], [8.055, 5.221, 21.992], [9.805, 1.316, 23.788], [9.725, 5.224, 20.026], [9.178, 2.633, 19.012], [8.124, 2.665, 21.53], [1.036, 5.143, 21.98], [4.553, 9.324, 25.545], [4.556, 6.884, 25.611], [0.832, 2.596, 21.262], [6.303, 9.288, 23.592], [4.554, 4.071, 25.557], [9.806, 6.562, 23.786], [4.553, 1.629, 25.602], [9.806, 9.291, 23.59], [6.306, 8.034, 25.178], [4.657, 6.442, 20.019], [4.641, 10.434, 21.993], [2.806, 9.285, 23.591], [8.092, 6.526, 20.292], [9.772, 3.862, 21.503], [2.914, 2.356, 19.929], [9.745, 0.269, 20.089], [1.054, 5.445, 24.086], [9.806, 8.032, 25.173], [1.056, 4.071, 25.558], [1.055, 1.628, 25.604], [7.281, 1.29, 17.852], [2.806, 8.034, 25.179], [2.805, 1.312, 23.786], [9.748, 7.808, 19.758], [4.585, 1.229, 20.409], [9.806, 2.778, 25.186], [6.305, 2.777, 25.184], [3.088, 5.522, 15.458], [1.275, 0.914, 20.055], [8.054, 4.07, 25.56], [6.51, 9.379, 17.154], [2.804, 4.035, 23.603], [2.362, 1.087, 15.332], [5.913, 1.16, 15.464], [4.554, 0.196, 24.072], [1.051, 6.884, 25.608], [6.305, 1.312, 23.79], [7.932, 1.211, 20.088], [2.708, 3.758, 21.445], [8.055, 1.629, 25.606], [2.848, 8.881, 21.492], [1.12, 10.399, 21.872], [0.846, 6.677, 18.049], [0.97, 7.902, 21.67], [1.054, 9.323, 25.544], [0.981, 6.421, 20.233], [8.055, 0.198, 24.073], [6.207, 2.524, 19.93], [2.822, 7.349, 20.076], [6.313, 9.066, 21.465], [2.805, 2.778, 25.182], [1.714, 1.356, 17.963], [0.244, 8.335, 17.773], [6.108, 7.632, 17.297], [2.231, 0.139, 16.707], [4.46, 5.153, 21.699], [9.95, 1.155, 16.485], [3.041, 10.333, 20.073], [4.522, 5.021, 18.48], [4.534, 2.653, 21.842], [4.71, 1.988, 17.813], [1.002, 9.537, 18.861], [5.582, 4.632, 15.618], [8.112, 7.939, 21.723], [9.636, 2.686, 17.192], [6.554, 5.138, 20.02], [3.928, 10.158, 17.042], [7.324, 6.424, 17.838], [6.38, 7.682, 19.867], [1.261, 9.092, 16.314], [4.591, 5.732, 14.678], [2.221, 4.825, 19.802], [5.695, 7.164, 15.637], [6.231, 10.462, 19.932], [6.506, 3.976, 17.881], [4.568, 7.56, 18.076], [5.778, 0.693, 17.064], [4.354, 7.278, 13.489], [2.754, 3.789, 17.787], [0.542, 3.739, 17.009]]}, "structure_after_r2SCAN": {"cell_angstrom": [10.5, 10.5, 31.0], "elements": "O O Si O Si O O O O O Si Si O O O O O O O Si O O Si O O O O O Si O O O O Si O Si O Si O O Si O O O Si O O O Si O Si Si Si Si Si O O O O O O O O O Si Si Si Si O Si O Si Hf O O O Hf Hf O O O O O O Hf Hf O O O O O O O O O O O O O O O Hf Hf O O Hf Hf O O Hf Hf O O O Hf O O Hf Hf Hf O Hf O O O O O Hf O O Hf Hf O Hf O O O O Hf Hf O O Hf Hf O Mo Mo Mo O O O O O O O O O Mo O O O O O Mo O O O La O Mo O La O", "tags": "00010011011110000011101100110101000001010110010010111111110011111000000011221221212122212111122122222211211112222122112211212112221121111212111211111111111111111111111111111", "positions_angstrom": [[3.497, 2.172, 6.487], [4.709, 10.22, 8.814], [0.591, 2.062, 8.849], [7.486, 2.586, 9.534], [2.102, 1.363, 6.497], [1.678, 7.81, 5.389], [0.633, 2.141, 10.457], [3.263, 3.671, 11.528], [9.574, 1.588, 8.505], [8.599, 0.429, 10.681], [7.012, 4.05, 9.948], [9.533, 5.215, 11.568], [5.786, 3.963, 10.984], [1.025, 2.388, 5.832], [9.637, 4.157, 6.58], [4.038, 8.484, 6.041], [7.383, 0.137, 8.456], [5.687, 0.768, 6.647], [4.831, 8.381, 10.844], [4.498, 4.684, 11.604], [10.36, 5.986, 10.395], [10.448, 8.305, 9.122], [4.617, 1.012, 9.781], [8.197, 4.714, 10.807], [1.365, 6.654, 7.77], [8.922, 6.267, 8.201], [8.325, 7.68, 10.444], [2.35, 7.83, 10.038], [2.509, 8.99, 6.147], [8.805, 9.236, 12.612], [2.26, 10.498, 5.622], [3.284, 1.192, 10.676], [4.19, 7.248, 8.418], [8.236, 1.189, 9.324], [9.948, 6.637, 5.854], [6.011, 10.142, 7.788], [7.526, 5.428, 6.16], [3.898, 7.364, 10.001], [5.747, 3.474, 6.562], [5.29, 9.826, 12.981], [4.978, 2.168, 7.102], [9.097, 6.437, 12.601], [10.318, 3.941, 12.215], [4.911, 2.234, 8.745], [9.001, 5.64, 6.709], [6.736, 7.627, 12.545], [5.216, 6.1, 6.522], [1.629, 1.094, 8.046], [0.356, 2.392, 12.038], [0.963, 3.523, 8.209], [5.279, 8.335, 12.402], [9.49, 7.05, 9.494], [5.736, 0.789, 12.481], [3.207, 2.14, 12.019], [8.283, 7.77, 12.076], [4.101, 5.948, 10.718], [4.774, 4.965, 13.19], [1.776, 2.037, 12.749], [6.573, 4.87, 8.615], [2.074, 9.091, 7.7], [7.277, 0.97, 12.953], [5.81, 0.868, 10.864], [9.84, 1.325, 12.717], [4.526, 1.79, 12.93], [8.634, 0.339, 12.28], [6.244, 4.941, 7.008], [4.938, 7.596, 7.05], [1.471, 7.997, 8.695], [6.199, 8.6, 7.322], [1.042, 6.544, 6.171], [1.518, 5.007, 5.887], [0.704, 3.779, 6.607], [10.201, 10.336, 21.533], [9.483, 9.494, 17.332], [6.704, 7.732, 23.88], [10.204, 5.209, 23.69], [6.721, 4.966, 21.559], [8.454, 6.617, 24.172], [8.45, 10.496, 25.626], [8.377, 11.628, 21.956], [6.704, 5.208, 23.688], [5.019, 9.036, 21.768], [3.204, 7.731, 23.881], [8.686, 4.345, 16.294], [4.953, 6.618, 24.172], [1.452, 1.369, 24.158], [8.457, 8.057, 25.692], [8.439, 6.381, 22.092], [10.203, 2.488, 23.872], [10.142, 6.366, 20.12], [9.41, 3.701, 18.91], [8.562, 3.82, 21.553], [1.451, 6.314, 22.066], [4.951, 10.497, 25.629], [4.954, 8.056, 25.695], [1.202, 3.772, 21.301], [6.701, 10.46, 23.676], [4.952, 5.243, 25.641], [10.204, 7.734, 23.87], [4.951, 2.801, 25.686], [10.204, 10.463, 23.674], [6.704, 9.206, 25.262], [5.03, 7.572, 20.047], [5.018, 11.584, 22.067], [3.204, 10.458, 23.675], [8.513, 7.69, 20.459], [10.187, 5.031, 21.615], [3.295, 3.508, 20.062], [10.149, 1.419, 20.171], [1.452, 6.617, 24.17], [10.204, 9.205, 25.257], [1.454, 5.243, 25.642], [1.453, 2.8, 25.688], [7.585, 2.145, 17.852], [3.204, 9.206, 25.263], [3.203, 2.484, 23.87], [10.148, 8.961, 19.904], [4.978, 2.37, 20.446], [10.204, 3.95, 25.27], [6.703, 3.95, 25.268], [3.254, 5.844, 15.499], [1.668, 2.071, 20.129], [8.452, 5.243, 25.644], [6.561, 10.36, 16.716], [3.202, 5.207, 23.687], [2.584, 2.344, 15.451], [6.075, 2.431, 15.597], [4.952, 1.368, 24.156], [1.449, 8.056, 25.692], [6.703, 2.484, 23.874], [8.306, 2.304, 20.155], [3.136, 4.933, 21.526], [8.453, 2.801, 25.69], [3.255, 10.049, 21.589], [1.509, 11.566, 21.962], [1.264, 7.856, 18.155], [1.376, 9.074, 21.772], [1.452, 10.496, 25.628], [1.385, 7.607, 20.326], [8.453, 1.371, 24.157], [6.64, 3.623, 19.997], [3.22, 8.533, 20.168], [6.688, 10.179, 21.559], [3.203, 3.95, 25.266], [2.053, 2.61, 18.098], [0.623, 9.469, 17.744], [6.063, 8.621, 16.925], [2.355, 1.334, 16.772], [4.906, 6.309, 21.733], [10.529, 2.088, 16.577], [3.403, 11.471, 20.143], [4.959, 6.059, 18.574], [4.971, 3.815, 21.885], [5.052, 2.93, 18.09], [1.347, 10.785, 18.744], [5.937, 5.479, 15.627], [8.506, 9.108, 21.869], [10.037, 3.667, 17.17], [7.105, 6.212, 19.998], [4.033, 11.303, 17.078], [7.328, 7.517, 17.395], [6.78, 8.727, 20.003], [1.538, 10.182, 16.256], [4.684, 6.167, 14.617], [2.677, 6.025, 19.9], [5.324, 7.962, 15.449], [6.614, 11.548, 20.026], [6.926, 5.001, 17.923], [4.824, 8.65, 18.125], [6.029, 1.707, 17.104], [4.24, 7.466, 13.273], [3.103, 4.861, 17.905], [0.834, 4.84, 17.057]]}, "run_times": ["melt and quench of 2 cells with the learned potential PET-MAD, 64 runs (173 atoms): 2,351 to 5,609 s each on 4 vCPUs (AMD EPYC, Intel Xeon).", "r²SCAN relaxation, 127 runs (173 atoms): 161 to 933 s each on 16 vCPUs (AMD EPYC, Intel Xeon).", "HSE06 single point, 4 runs (173 atoms): 524 to 1,061 s each on 16 vCPUs (AMD EPYC, Intel Xeon)."]}